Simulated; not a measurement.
{"formula": "La10OSe14", "space_group": "I4_1/acd", "property": "relaxed structure and ground state", "method": {"name": "rVV10", "program": "VASP 6.6.1", "in_general": "The crystal is relaxed with density functional theory in VASP, a plane-wave PAW code, using rVV10, a nonlocal van der Waals functional, with spin. DFT starts from a learned potential's guess (PET-MAD or PET-OMat) where that lies near the starting structure, and from the starting structure too where the guess goes far. A few collinear magnetic orders are tried wherever a moment survives, and the relaxation keeps the starting symmetry unless such an order lowers it. All this is at 0 K, for perfectly ordered crystals, without zero-point energy, spin–orbit coupling or a Hubbard U. VASP gives the energies, forces and stresses, and our own optimiser moves the atoms and the cell, with the stress corrected for the finite cutoff."}, "values": {"volume_Å3_per_atom": 27.73, "density_g_per_cm3": 6.01, "formation_energy_eV_per_atom": -2.159, "band_gap_eV": 1.52, "least_direct_gap_eV": 1.54, "magnetic_order": "none"}, "structure": {"origin_choice": 2, "cell": {"a": 16.116, "c": 21.358}, "sites": [["La", "16f", 0.1333, 0.3833, 0.125], ["La", "32g", 0.0046, 0.3789, 0.3097], ["La", "32g", 0.1294, 0.0272, 0.0472], ["O", "8a", 0, 0.25, 0.375], ["Se", "16e", 0.3543, 0, 0.25], ["Se", "32g", 0.0222, 0.119, 0.502], ["Se", "32g", 0.039, 0.0712, 0.172], ["Se", "32g", 0.1566, 0.0711, 0.9071]], "relaxed_in": "rVV10", "starting_structure": "a measured one from the Crystallography Open Database", "before_relaxation": {"space_group": "I4_1/acd", "origin_choice": 2, "cell": {"a": 15.92, "c": 21.065}, "sites": [["La", "16f", 0.1333, 0.3833, 0.125], ["La", "32g", 0.0043, 0.3796, 0.3096], ["La", "32g", 0.13, 0.0269, 0.0472], ["O", "8a", 0, 0.25, 0.375], ["Se", "16e", 0.3552, 0, 0.25], ["Se", "32g", 0.0219, 0.1187, 0.5012], ["Se", "32g", 0.0391, 0.071, 0.1717], ["Se", "32g", 0.1578, 0.0705, 0.9073]]}}, "measured": ["The calculation began from the structure of COD 1508488 (Weber et al., Crystals, 2012, doi:10.3390/cryst2031136)."], "notes_on_the_results": {"notes": ["Relaxed La₁₀OSe₁₄: space group I4_1/acd, 100 atoms in the primitive cell, 27.73 Å³ per atom, 6.01 g/cm³", "Neighbours: La1 has 8 Se at 3.04 to 3.27 Å. La2 has 1 O at 2.50 Å and 7 Se at 2.97 to 3.53 Å [1 more Se at 4.13 Å]. La3 has 8 Se (7 at 3.02 to 3.15 and 1 at 3.65 Å) and 1 La at 3.95 Å [distorted LaSe₈ triangular dodecahedron]. O has 4 La at 2.50 Å. Se1 has 6 La (2 at 3.05, 2 at 3.26 and 2 at 3.27 Å). Se2 has 5 La at 2.97 to 3.53 Å. Se3 has 5 La at 3.04 to 3.20 Å. Se4 has 6 La at 3.08 to 3.65 Å.", "Formation energy: −2.159 eV per atom, from double hcp La (space group P6_3/mmc), O₂ molecules and trigonal Se (space group P3_121).", "Magnetism: no moments survive from a start with parallel spins.", "Band gap (rVV10): 1.52 eV, indirect, from Γ to a point near k = (0, 0, 0.33). At their nearest, the two edges' k-points lie 0.10 Å⁻¹ apart. The least direct gap is 1.54 eV, at Γ. Here k is in the reciprocal axes of the conventional cell."]}, "run_times": {"this_calculation": ["The learned potential PET-MAD, first guess at the structure, which DFT may not use (100 atoms): 20 s on 4 vCPUs (AMD EPYC).", "VASP, rVV10 single point, 2 runs (100 atoms): 65 min (2×2×2 k-mesh) and 1.9 h (4 k-points, spin-polarised, light settings) on 32 vCPUs (AMD EPYC).", "The learned potential PET-OMat, finite-difference Hessian to precondition DFT's relaxation (100 atoms): 19 s on 4 vCPUs (AMD EPYC).", "VASP, rVV10 relaxation (100 atoms, 4 k-points, 4 steps): 4.3 h on 32 vCPUs (AMD EPYC).", "VASP, rVV10 single point with band energies (100 atoms, 4 k-points, bands at 33 k-points): 6.4 h on 32 vCPUs (AMD EPYC).", "Together these used 435 vCPU-hours."]}}